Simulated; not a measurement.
{"series": "Loss of Me from SiMeₙH₄₋ₙ as a radical, in the gas", "what_changes": "the number of Me ligands, n", "about": "These values are gathered from the members' own records, and the series may have further members that aren't given here. A pair of members is compared in the methods that have both. The methods disagree on it if two put it in opposite orders, each by more than any stated margin, and it's otherwise too close to tell if one is within that margin. Signs are counted likewise. A percentage is null where the mean size is within the margin. Agreement between methods doesn't show that they're right.", "quantities": [{"quantity": "the reaction's enthalpy at 298 K, in kJ/mol", "methods_and_checks": ["Single points, in Gaussian bases, on PBE0-D3(BJ) structures, with shared vibrational and spin–orbit terms. CCSD(T) is in a triple-zeta basis, with MP2's correction to quadruple zeta. A member may never have been made. The check that follows covers only the members that are marked as within it. On 36 measured main-group bond enthalpies (nearly all to H, halogens or alkyls, and none of them to Ga or In), ωB97M-V is off by a mean of 10 kJ/mol (3.1%), and passes the marks that were set beforehand."], "members": [{"member": "SiH3Me", "note": "It's within the check.", "ωB97M-V": 377.2, "PBE0-D3(BJ)": 359.3, "r²SCAN-D4": 341.8, "ωB97M(2)": 376.8, "CCSD(T)": 366.8}, {"member": "SiH2Me2", "note": "It's within the check.", "ωB97M-V": 383.7, "PBE0-D3(BJ)": 364.2, "r²SCAN-D4": 347.4, "ωB97M(2)": 383.0, "CCSD(T)": 373.5}, {"member": "SiHMe3", "note": "It's within the check.", "ωB97M-V": 390.3, "PBE0-D3(BJ)": 368.9, "r²SCAN-D4": 352.7, "ωB97M(2)": 388.8, "CCSD(T)": 379.6}, {"member": "SiMe4", "note": "It's within the check.", "ωB97M-V": 395.7, "PBE0-D3(BJ)": 372.7, "r²SCAN-D4": 356.8, "ωB97M(2)": 393.4, "CCSD(T)": 384.4}], "agreement": {"margin": 4.0, "all methods": {"on_each_member's_sign": {"agree": 4, "disagree": 0}, "on_each_pair's_order": {"agree": 5, "disagree": 0, "too_close_to_tell": 1}}, "PBE0-D3(BJ) against ωB97M-V": {"on_each_member's_sign": {"agree": 4, "disagree": 0}, "on_each_pair's_order": {"agree": 5, "disagree": 0, "too_close_to_tell": 1}, "mean_difference": -20.5, "mean_absolute_difference_as_percent_of_the_mean_size": 5.3, "mean_absolute_difference_in_changes_between_members_as_percent_of_their_mean_size": 27.7}, "r²SCAN-D4 against ωB97M-V": {"on_each_member's_sign": {"agree": 4, "disagree": 0}, "on_each_pair's_order": {"agree": 6, "disagree": 0}, "mean_difference": -37.0, "mean_absolute_difference_as_percent_of_the_mean_size": 9.6, "mean_absolute_difference_in_changes_between_members_as_percent_of_their_mean_size": 19.0}, "ωB97M(2) against ωB97M-V": {"on_each_member's_sign": {"agree": 4, "disagree": 0}, "on_each_pair's_order": {"agree": 6, "disagree": 0}, "mean_difference": -1.22, "mean_absolute_difference_as_percent_of_the_mean_size": 0.3, "mean_absolute_difference_in_changes_between_members_as_percent_of_their_mean_size": 10.5}, "CCSD(T) against ωB97M-V": {"on_each_member's_sign": {"agree": 4, "disagree": 0}, "on_each_pair's_order": {"agree": 6, "disagree": 0}, "mean_difference": -10.6, "mean_absolute_difference_as_percent_of_the_mean_size": 2.8, "mean_absolute_difference_in_changes_between_members_as_percent_of_their_mean_size": 5.8}}}, {"quantity": "the length of the bond that breaks, in Å", "methods_and_checks": ["Relaxed in PBE0-D3(BJ), in the DFT code. On 33 measured gas-phase bond lengths, PBE0-D3(BJ) is off by a mean of 0.009 Å (0.5%), and passes the marks that were set beforehand."], "members": [{"member": "SiH3Me", "PBE0-D3(BJ)": 1.87}, {"member": "SiH2Me2", "PBE0-D3(BJ)": 1.871}, {"member": "SiHMe3", "PBE0-D3(BJ)": 1.873}, {"member": "SiMe4", "PBE0-D3(BJ)": 1.876}]}]}